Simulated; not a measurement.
{"formula": "Rb2KHoF6", "space_group": "P2_1/c", "property": "refractive index and optical absorption", "method": {"name": "r²SCAN by independent particles, moved to HSE06's gap, without excitons, local fields, phonons or spin–orbit coupling", "program": "our DFT code"}, "notes": ["The 4f electrons of Ho are held in the core, so every transition from or to them is missing, and the real crystal can absorb light below these onsets.", "The onsets rest on HSE06's gap, which is too narrow in such halides, and leave out excitons, which lower a real edge and so take back part of that error. In our tests on five, that gap lay from 1.5 eV under the measured edge of absorption to 0.3 above it.", "The remaining notes are on the crystal's structure and ground state.", "Ho is calculated as trivalent, with its 4f electrons held in the core, so their moment and levels are left out. Its PAW file is pslibrary's, regenerated with an added f projector that was set by agreement with VASP.", "The gap in r²SCAN is usually too narrow, but the 4f levels that are left out, above all Pr's and Tb's, can really lie inside a wide gap, and make the real one narrower still."], "values": {"refractive_index_at_long_wavelengths": 1.42, "electronic_permittivity": 2.01, "refractive_index_at_589_nm": 1.42, "birefringence_at_long_wavelengths": 0.002, "birefringence_at_589_nm": 0.002, "abbe_number": 100, "onset_of_direct_absorption_at_1_per_μm_eV": 8.74, "onset_above_band_gap_eV": 0.11, "onset_of_direct_absorption_at_10_per_μm_eV": 9.55, "direct_absorption_at_589_nm_per_μm": 0, "efficiency_of_an_ideal_solar_cell_0.5_μm_thick_by_direct_absorption_percent": 0.0}, "structure": {"cell": {"a": 6.458, "b": 6.621, "c": 11.185, "beta": 124.97}, "sites": [["Rb", "4e", 0.2357, 0.0447, 0.7485], ["K", "2a", 0, 0, 0], ["Ho", "2d", 0.5, 0, 0.5], ["F", "4e", 0.1911, 0.1859, 0.4591], ["F", "4e", 0.2656, 0.7356, 0.4471], ["F", "4e", 0.3628, 0.0358, 0.2743]], "relaxed_in": "r²SCAN", "starting_structure": "a calculated one from the Open Quantum Materials Database"}, "ground_state": {"method": "r²SCAN", "program": "our DFT code", "energy_above_hull_meV_per_atom": 0, "magnetic_order_without_4f_moments": "none"}, "notes_on_the_results": {"notes": ["Every transition is moved up by 1.30 eV, which makes the least direct gap 8.67 eV, as in HSE06. The band gap in HSE06 is 8.62 eV, and without phonons nothing is absorbed between the two.", "The transition across r²SCAN's least direct gap, at Γ, is forbidden or nearly so: its Kane energy 2|p|²/m is under 0.01 eV. The first transition at that point whose mean Kane energy is 1 eV or more lies 0.06 eV higher.", "The polarisations' onsets lie close together: their spread, from where one reaches 1 per μm to where all do, is 0.02 eV.", "Up to 16 eV, the mean ε₂, smoothed, has peaks of 3.3 at 11.4 eV and 2.3 at 15.6 eV."], "on_the_method": {"known_error": "We have no test with 4f electrons held in the core, and in our tests on 54 other crystals with direct gaps over 1.2 eV, it missed the refractive index measured below the gap by 3% on average."}}, "run_times": {"this_property": ["Our DFT code, HSE06 single point with band energies (20 atoms, 18 k-points, bands at 6 k-points): 82 s on 16 vCPUs (AMD EPYC).", "Our DFT code, r²SCAN single point with independent-particle optics, 2 runs (20 atoms, 48 k-points): 34 s (1 k-point for the optics, 65 empty bands) and 12 min (98 empty bands) on 4 vCPUs (AMD EPYC).", "Together these used 74 vCPU-minutes."]}}